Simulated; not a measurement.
{"formula": "WMoSe4", "space_group": "P-6m2", "property": "point defect", "of": {"defect": "F on Se's site", "site": ["Se", "2g", 0, 0, 0.3736]}, "method": {"name": "HSE06 supercell at one k-point, with the atoms held where r²SCAN+rVV10 left them after a search in PBEsol, and corrected for its size", "program": "VASP 6.6.1, with our DFT code for the band gap and the permittivities, and pydefect 0.10.1 for the correction", "known_error": "Twenty donors' levels were 0.13 eV from measured ones on average, but the eight deeper than 0.1 eV were 0.3 off and the worst 1.2."}, "notes": ["Only the nearest neighbours are listed, so longer bonds may be left out."], "caution": "Some of these results are doubtful; see the notes after them.", "values": {"host_band_gap_eV": 1.42, "stable_charges": [1, 0], "transition_levels": [{"charges": "+1/0", "above_valence_band_eV": 0.47, "below_conduction_band_eV": 0.95}]}, "structure": {"cell": {"a": 3.302, "c": 13.122}, "sites": [["W", "1a", 0, 0, 0], ["Mo", "1d", "1/3", "2/3", 0.5], ["Se", "2g", 0, 0, 0.3736], ["Se", "2h", "1/3", "2/3", 0.1269]], "relaxed_in": "r²SCAN+rVV10", "starting_structure": "a calculated one from the Alexandria database"}, "ground_state": {"method": "r²SCAN+rVV10", "program": "our DFT code", "energy_above_hull_meV_per_atom": 1, "magnetic_order": "none"}, "notes_on_the_results": {"notes": ["Charges from +1 to −1 were calculated, in a supercell of 54 atoms whose images lie 9.9 Å apart. There, at one mean-value k-point, away from Γ, VASP relaxed ten defect structures with PBEsol, and then, with r²SCAN+rVV10, the best at each charge that the defect held. A relaxation stops, often at its first step in the second functional, once it is predicted to gain under 4 meV more in the first or 8 meV in the second, and that gain is counted. One that runs out of steps may have up to 50 meV left. The size correction (after Kumagai and Oba) uses a static permittivity of 6.6 to 15.5 by axis. Of two sites it is on the one that is lowest at a charge of +1, by 0.09 eV in PBEsol. Its other charges were started only there, and on another site its levels may differ.", "VASP then ran HSE06 on three of the defect's structures and on the perfect cell, with the atoms held. Those are the states that were stable in r²SCAN or might become so, and the hybrid hasn't tested any other charge. The valence-band top is the perfect cell's highest level, moved by r²SCAN's step from its k-point to the true top, and the gap of 1.4 eV is HSE06's by our DFT code. These values leave out spin–orbit coupling, which narrows the ground state's gap by 0.06 eV.", "As the Fermi level rises through the gap, the defect's charge goes from +1 to 0. (+1/0) lies 0.47 eV above the valence-band top and 0.95 eV below the conduction-band bottom. No negative state was found to be stable in the gap (though the crossing (0/−1) lies only 0.09 eV inside the conduction band).", "Counting from the valence-band top, the study from r²SCAN+rVV10's energies, in the same gap, has (+1/0) at 0.58 eV; (0/−1) at 1.40 eV.", "At a charge of +1, it has 3 Mo at 2.22 Å, where Se had 3 Mo at 2.53 Å, and lies 0.5 Å off the site. At a charge of 0, with one unpaired electron and 77% of the atoms' spin on one Mo, it has 2 Mo at 2.16 Å, where Se had 3 Mo at 2.53 Å (of which 1 Mo is now 2.73 Å away), and lies 0.5 Å off the site.", "The remaining notes are on the crystal's structure and ground state.", "At its size, the gap in r²SCAN+rVV10 is typically 20 to 40% too narrow, by our tests, and can be under half the real one."]}, "run_times": {"this_property": ["Our DFT code, r²SCAN single point, 2 runs (6 atoms): 7 s (98 k-points) and 10 s (363 k-points) on 4 vCPUs (AMD EPYC).", "Our DFT code, r²SCAN single point with band energies, 3 runs (6 atoms): from 7 s (98 k-points, bands at 70 k-points) to 16 s (98 k-points, bands at 18 k-points) on 4 vCPUs, summing to 30 s.", "Our DFT code, HSE06 single point with band energies (6 atoms, 128 k-points, bands at 2 k-points): 35 s on 16 vCPUs (AMD EPYC).", "Our DFT code, r²SCAN DFPT Γ-point phonons, permittivity and Born charges with their ground state (6 atoms, 300 k-points, further k-points of its own for the field's response): 34 s on 16 vCPUs (AMD EPYC).", "pydefect, finite-size charge corrections, 11 runs: 2 to 3 s each on 4 vCPUs (AMD EPYC), summing to 28 s.", "Its runs, timed or not, include those on the perfect crystal, and the semilocal search for the defect's structures."]}}